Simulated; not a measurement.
{"formula": "Sc3FeAl3Ge2", "space_group": "P-62m", "property": "magnetic ground state among collinear orders", "method": {"name": "r²SCAN", "program": "dft", "known_error": "On metals of V to Ni other than oxides and halides in our tests, it told rightly whether a magnet has a net moment or is an antiferromagnet in 82 of 96, made strong magnets' net moments 14% too large on average, and gave moments to 13 of 22 that have no magnetic order. Its competing phases and elements may have used any of our builds. Put on one zero, their energies agreed within 0.13 meV per atom in nine of ten, but about one magnetic run in fifty ended in another state."}, "notes": ["The moments are spins alone, and a site's is that within a sphere whose radius is about 0.4 of its atom's shortest bond.", "Plain r²SCAN's moments in the antiferromagnetic metals that we tested were about right where the measured ones are large, but 1 to 2 μB too high where those are about 2 μB or less. Plain r²SCAN also gives moments, small or large, to many metals that have no magnetic order."], "structure": {"cell": {"a": 6.652, "c": 3.991}, "sites": [["Sc", "3f", 0.408, 0, 0], ["Fe", "1a", 0, 0, 0], ["Al", "3g", 0.7685, 0, 0.5], ["Ge", "2d", "1/3", "2/3", 0.5]], "relaxed_in": "r²SCAN", "starting_structure": "a calculated one from the Open Quantum Materials Database"}, "values": {"magnetic_order": "antiferromagnetic", "kind_of_order_is_decided_in_this_method": true, "net_moment_μB_per_formula_unit": 0.0, "site_moments_μB": {"Sc": [0.08, -0.08], "Fe": [1.56, -1.56]}}, "ground_state": {"method": "r²SCAN", "program": "dft", "energy_above_hull_meV_per_atom": 0}, "notes_on_the_results": {"notes": ["Spins are opposed in all of the Fe–Fe pairs at 3.99 Å. The spins form alternating (001) layers, 4.0 Å apart.", "This is the lowest state found from seven collinear starts. With the two compared states relaxed and with the full k-points, this state lies 52 meV per Fe below the state without moments."]}}